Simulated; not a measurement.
{"formula": "Na2LaAcSe4", "space_group": "P2/m", "property": "refractive index and optical absorption", "method": {"name": "r²SCAN+rVV10 by independent particles, moved to HSE06's gap, without excitons, local fields, phonons or spin–orbit coupling", "program": "dft", "known_error": "In our tests on 54 crystals with direct gaps over 1.2 eV, it missed the refractive index measured below the gap by 3% on average, while Abbe numbers were about a quarter too high, and absorption near the edge was often only half the measured."}, "notes": ["r²SCAN+rVV10 misplaces the f levels of La, so the transitions from or to them are unreliable.", "The onsets share the error of HSE06's gap. In our tests on 150 semiconductors to which it gave 1 to 4 eV, HSE06 missed the measured gap by 0.3 eV on average, and was up to about 1 eV too narrow in ionic ones.", "The remaining notes are on the crystal's structure and ground state.", "The gap in r²SCAN+rVV10 is typically 20 to 30% too narrow, by our tests."], "caution": "Some of these results are doubtful; see the notes after them.", "values": {"refractive_index_at_long_wavelengths": 2.32, "electronic_permittivity": 5.38, "refractive_index_at_589_nm": 2.47, "refractive_index_at_589_nm_by_polarisation": {"perpendicular to the bc plane": 2.38, "along b": 2.52, "along c": 2.52}, "birefringence_at_long_wavelengths": 0.113, "birefringence_at_589_nm": 0.139, "abbe_number": 11, "onset_of_direct_absorption_at_1_per_μm_eV": 3.37, "onset_above_band_gap_eV": 0.48, "onset_of_direct_absorption_at_10_per_μm_eV": 3.47, "direct_absorption_at_589_nm_per_μm": 0, "efficiency_of_an_ideal_solar_cell_0.5_μm_thick_by_direct_absorption_percent": 1.6}, "structure": {"cell": {"a": 7.322, "b": 4.418, "c": 7.657, "beta": 110.42}, "sites": [["Na", "1a", 0, 0, 0], ["Na", "1f", 0, 0.5, 0.5], ["La", "1e", 0.5, 0.5, 0], ["Ac", "1g", 0.5, 0, 0.5], ["Se", "2m", 0.2565, 0, 0.7586], ["Se", "2n", 0.2524, 0.5, 0.2438]], "relaxed_in": "r²SCAN+rVV10", "starting_structure": "a calculated one from the Alexandria database"}, "ground_state": {"method": "r²SCAN+rVV10", "program": "dft", "energy_above_hull_meV_per_atom": 3, "magnetic_order": "none"}, "notes_on_the_results": {"notes": ["Every transition is moved up by 0.38 eV, which makes the least direct gap 2.94 eV, as in HSE06. The band gap in HSE06 is 2.90 eV, and without phonons nothing is absorbed between the two.", "The transition across r²SCAN+rVV10's least direct gap, at Γ, is forbidden or nearly so: its Kane energy 2|p|²/m is under 0.01 eV. The first transition at that point whose mean Kane energy is 1 eV or more lies 0.46 eV higher.", "Direct absorption that is under 1 per μm, but can still matter in a thick piece, begins at the least direct gap of 2.94 eV.", "The polarisations' onsets lie close together: their spread, from where one reaches 1 per μm to where all do, is 0.02 eV.", "Up to 10 eV, the mean ε₂, smoothed by 0.1 eV, has peaks of 6.5 at 4.0 eV, 6.4 at 4.6 eV and 9.0 at 6.7 eV.", "Sunlight (AM1.5G) offers 2.5 mA/cm² above the band gap of 2.90 eV, of which a film 500 nm thick on a mirror, with no reflection at its front, absorbs 0.7. With only the radiative loss of a perfect absorber with that gap, a film's efficiency would be 1.6%.", "Spin–orbit coupling, which is left out, narrows the least direct gap by 0.10 eV, and may move the onsets by as much."]}, "run_times": {"this_property": ["HSE06 single point with band energies (8 atoms, 50 k-points, bands at 8 k-points): 48 s on 16 vCPUs (Intel Xeon).", "r²SCAN+rVV10 single point with independent-particle optics, 2 runs (8 atoms, 80 k-points): 49 s (1 k-point for the optics, 42 empty bands) and 12 min (66 empty bands, k·p interpolation between the k-points) on 4 vCPUs (Intel Xeon).", "Together these used 65 vCPU-minutes."]}}